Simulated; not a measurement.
{"material": "amorphous Si₀.₇Nd₀.₃O₁.₈₅ on GaN", "family": "amorphous insulators on GaN and silicon carbide", "design": {"channel": "GaN", "host": "Si", "guest": "Nd", "share": 0.3, "nitrogen": 0}, "what": "one periodic stack of amorphous Si₀.₇Nd₀.₃O₁.₈₅ and GaN(0001), with two interfaces", "formula": "Ga120Nd12H18N120O83Si28", "method": "Quenched from the melt with the learned potential PET-MAD, and partly relaxed in r²SCAN (our DFT code) with the channel's inner planes held. The barriers use this stack's line-up, HSE06 edges for the channel, and dielectric-dependent PBE0 edges for the vibrating glass. The channel is two mirrored halves, whose backs are capped with hydrogen and face each other across a gap.", "check_against_measurements": {"summary": "Barriers for holes were compared with 18 photoemission values from three groups, mostly of simple oxides on GaN. A change of insulator within one group's values was 0.63 eV off, against 1.03 eV for predicting no change, but among the metal oxides alone it was hardly better than predicting no change. Barriers for electrons failed the same check (1.6 eV off, no better than no change), and oxynitrides, the interface's own dipole and the other properties are unchecked.", "properties": {"barrier for holes": {"bar": "missed, with an error in a change of 0.63 eV, where 0.5 was allowed and predicting no change gives 1.03", "least_change_taken_as_resolved": "0.65 eV"}}, "failed": {"barrier for electrons": "an error in a change of 1.63 eV, against a bar of 0.50 and 1.60 for predicting no change"}}, "known_limit": "Against 12 measured cases on GaN and SiC, ten of this method's conduction edges were within about 0.8 eV, as often high as low. MgO's was about 3 eV too low, and that of an oxide of Al and Ti 1.5 eV too high. So a change in the barrier for electrons between insulators was no better than predicting none. Where our DFT code holds a lanthanide's 4f shell in the core, it uses pslibrary's PAW files with an added f projector. That projector was set by agreement with VASP, so a repeat in VASP isn't wholly independent.", "caveats": ["The learned potential treated Nd as La. DFT has Nd with its 4f shell in the core, so the edges leave out any 4f levels.", "By our own rule, a cell is partly crystallised if its cations' strongest Bragg peak is over half a perfect crystal's. Glassy ones have 0.15 to 0.4 of it, and some lie between.", "The hybrid's gaps of these glasses can miss those of real films by about 2 eV either way. Silica's is 9.9 eV against a measured 8.9 (Afanas'ev and Stesmans, 2000), and MgO's barriers on GaN are 2.3 eV for holes and 0.1 for electrons, against a measured 1.2 and 2.8 (Supardan and colleagues, 2019)."], "against_photoemission": "This very pair wasn't compared. In the check's SiO₂ on GaN, the barrier for holes is within 0.1 eV of the median of 2 series of measurements (whose values span 1.2 eV). This design may miss by another amount.", "quench_ps": 13.8, "partly_crystallised": false, "strongest_bragg_peak_of_the_cations": 0.209, "barriers_ev": {"electrons": 3.417, "holes": 1.223}, "r2scan_gap_at_one_k_point_ev": 2.168, "largest_force_left_ev_angstrom": 0.106, "structure_from_learned_potential": {"lattice_angstrom": [[9.567, 5.524, 0.0], [-9.567, 5.524, 0.0], [0.0, 0.0, 48.257]], "sites_fractional": [["Ga", 0.0031, 0.5009, 0.5795], ["Ga", 0.1684, 0.8344, 0.5799], ["Ga", 0.9986, 0.9987, 0.584], ["Ga", 0.1663, 0.3331, 0.5843], ["Ga", 0.334, 0.6667, 0.5807], ["Ga", 0.3416, 0.1601, 0.5844], ["Ga", 0.5016, 0.5001, 0.5743], ["Ga", 0.6707, 0.8343, 0.5773], ["Ga", 0.5018, 0.9983, 0.5794], ["Ga", 0.6743, 0.3366, 0.5815], ["Ga", 0.8416, 0.6686, 0.582], ["Ga", 0.8301, 0.1667, 0.5824], ["N", 0.1708, 0.6673, 0.5671], ["N", 0.335, 0.9982, 0.5674], ["N", 0.1732, 0.1667, 0.5718], ["N", 0.3337, 0.499, 0.5683], ["N", 0.5004, 0.8294, 0.5661], ["N", 0.5023, 0.332, 0.5695], ["N", 0.6729, 0.6646, 0.5678], ["N", 0.836, 0.0045, 0.5679], ["N", 0.6657, 0.1678, 0.5674], ["N", 0.8372, 0.5032, 0.5672], ["N", 0.0008, 0.8363, 0.5676], ["N", 0.0004, 0.3314, 0.5686], ["Ga", 0.1673, 0.6671, 0.5271], ["Ga", 0.3333, 0.9997, 0.5273], ["Ga", 0.1676, 0.1663, 0.5294], ["Ga", 0.3311, 0.4997, 0.5271], ["Ga", 0.4992, 0.8327, 0.5266], ["Ga", 0.5001, 0.3305, 0.5274], ["Ga", 0.6695, 0.6675, 0.5265], ["Ga", 0.8351, 0.0022, 0.5276], ["Ga", 0.6671, 0.1667, 0.5275], ["Ga", 0.8339, 0.5008, 0.5273], ["Ga", 0.9999, 0.8342, 0.5277], ["Ga", 0.9998, 0.3326, 0.528], ["N", 0.0, 0.5, 0.5143], ["N", 0.1667, 0.8333, 0.5143], ["N", 0.0, 0.0, 0.5143], ["N", 0.1667, 0.3333, 0.5143], ["N", 0.3333, 0.6667, 0.5143], ["N", 0.3333, 0.1667, 0.5143], ["N", 0.5, 0.5, 0.5143], ["N", 0.6667, 0.8333, 0.5143], ["N", 0.5, 0.0, 0.5143], ["N", 0.6667, 0.3333, 0.5143], ["N", 0.8333, 0.6667, 0.5143], ["N", 0.8333, 0.1667, 0.5143], ["Ga", 0.0, 0.5, 0.4738], ["Ga", 0.1667, 0.8333, 0.4738], ["Ga", 0.0, 0.0, 0.4738], ["Ga", 0.1667, 0.3333, 0.4738], ["Ga", 0.3333, 0.6667, 0.4738], ["Ga", 0.3333, 0.1667, 0.4738], ["Ga", 0.5, 0.5, 0.4738], ["Ga", 0.6667, 0.8333, 0.4738], ["Ga", 0.5, 0.0, 0.4738], ["Ga", 0.6667, 0.3333, 0.4738], ["Ga", 0.8333, 0.6667, 0.4738], ["Ga", 0.8333, 0.1667, 0.4738], ["N", 0.1667, 0.6667, 0.4605], ["N", 0.3333, 1.0, 0.4605], ["N", 0.1667, 0.1667, 0.4605], ["N", 0.3333, 0.5, 0.4605], ["N", 0.5, 0.8333, 0.4605], ["N", 0.5, 0.3333, 0.4605], ["N", 0.6667, 0.6667, 0.4605], ["N", 0.8333, 1.0, 0.4605], ["N", 0.6667, 0.1667, 0.4605], ["N", 0.8333, 0.5, 0.4605], ["N", 0.0, 0.8333, 0.4605], ["N", 1.0, 0.3333, 0.4605], ["Ga", 0.1667, 0.6667, 0.42], ["Ga", 0.3333, 1.0, 0.42], ["Ga", 0.1667, 0.1667, 0.42], ["Ga", 0.3333, 0.5, 0.42], ["Ga", 0.5, 0.8333, 0.42], ["Ga", 0.5, 0.3333, 0.42], ["Ga", 0.6667, 0.6667, 0.42], ["Ga", 0.8333, 1.0, 0.42], ["Ga", 0.6667, 0.1667, 0.42], ["Ga", 0.8333, 0.5, 0.42], ["Ga", 0.0, 0.8333, 0.42], ["Ga", 1.0, 0.3333, 0.42], ["N", 0.0, 0.5, 0.4067], ["N", 0.1667, 0.8333, 0.4067], ["N", 0.0, 0.0, 0.4067], ["N", 0.1667, 0.3333, 0.4067], ["N", 0.3333, 0.6667, 0.4067], ["N", 0.3333, 0.1667, 0.4067], ["N", 0.5, 0.5, 0.4067], ["N", 0.6667, 0.8333, 0.4067], ["N", 0.5, 0.0, 0.4067], ["N", 0.6667, 0.3333, 0.4067], ["N", 0.8333, 0.6667, 0.4067], ["N", 0.8333, 0.1667, 0.4067], ["Ga", 0.0, 0.5, 0.3661], ["Ga", 0.1667, 0.8333, 0.3661], ["Ga", 0.0, 0.0, 0.3661], ["Ga", 0.1667, 0.3333, 0.3661], ["Ga", 0.3333, 0.6667, 0.3661], ["Ga", 0.3333, 0.1667, 0.3661], ["Ga", 0.5, 0.5, 0.3661], ["Ga", 0.6667, 0.8333, 0.3661], ["Ga", 0.5, 0.0, 0.3661], ["Ga", 0.6667, 0.3333, 0.3661], ["Ga", 0.8333, 0.6667, 0.3661], ["Ga", 0.8333, 0.1667, 0.3661], ["N", 0.1667, 0.6667, 0.3529], ["N", 0.3333, 1.0, 0.3529], ["N", 0.1667, 0.1667, 0.3529], ["N", 0.3333, 0.5, 0.3529], ["N", 0.5, 0.8333, 0.3529], ["N", 0.5, 0.3333, 0.3529], ["N", 0.6667, 0.6667, 0.3529], ["N", 0.8333, 1.0, 0.3529], ["N", 0.6667, 0.1667, 0.3529], ["N", 0.8333, 0.5, 0.3529], ["N", 0.0, 0.8333, 0.3529], ["N", 1.0, 0.3333, 0.3529], ["H", 0.3333, 1.0, 0.3317], ["H", 0.1667, 0.1667, 0.3317], ["H", 0.3333, 0.5, 0.3317], ["H", 0.5, 0.8333, 0.3317], ["H", 0.6667, 0.6667, 0.3317], ["H", 0.6667, 0.1667, 0.3317], ["H", 0.8333, 0.5, 0.3317], ["H", 0.0, 0.8333, 0.3317], ["H", 1.0, 0.3333, 0.3317], ["Ga", 0.0006, 0.5048, 0.0053], ["Ga", 0.1643, 0.8447, 0.9998], ["Ga", 0.9919, 0.0119, 0.0018], ["Ga", 0.1682, 0.3386, 0.9998], ["Ga", 0.3401, 0.6712, 0.9989], ["Ga", 0.3356, 0.1746, 0.9976], ["Ga", 0.5043, 0.5006, 0.0009], ["Ga", 0.6629, 0.8305, 0.0008], ["Ga", 0.4926, 0.9978, 0.0012], ["Ga", 0.6653, 0.3297, 0.9961], ["Ga", 0.8326, 0.6743, 0.0012], ["Ga", 0.8364, 0.1595, 0.0011], ["N", 0.1694, 0.6736, 0.0113], ["N", 0.3303, 0.0068, 0.0137], ["N", 0.1664, 0.171, 0.0126], ["N", 0.3352, 0.5028, 0.0127], ["N", 0.4996, 0.8356, 0.0141], ["N", 0.505, 0.3346, 0.0131], ["N", 0.6662, 0.6669, 0.0149], ["N", 0.8226, 0.9925, 0.0165], ["N", 0.6683, 0.1641, 0.0116], ["N", 0.8319, 0.5033, 0.0116], ["N", 0.9958, 0.8417, 0.0139], ["N", 0.9984, 0.3364, 0.0134], ["Ga", 0.1692, 0.6694, 0.0538], ["Ga", 0.333, 0.0018, 0.0538], ["Ga", 0.1678, 0.167, 0.0535], ["Ga", 0.3341, 0.5006, 0.0535], ["Ga", 0.5008, 0.834, 0.0541], ["Ga", 0.5006, 0.333, 0.0532], ["Ga", 0.6665, 0.6669, 0.0545], ["Ga", 0.8318, 0.9983, 0.0555], ["Ga", 0.6668, 0.1664, 0.053], ["Ga", 0.8308, 0.4996, 0.0538], ["Ga", 0.9993, 0.8346, 0.0541], ["Ga", 0.9999, 0.3324, 0.0545], ["N", 0.0, 0.5, 0.0671], ["N", 0.1667, 0.8333, 0.0671], ["N", 0.0, 0.0, 0.0671], ["N", 0.1667, 0.3333, 0.0671], ["N", 0.3333, 0.6667, 0.0671], ["N", 0.3333, 0.1667, 0.0671], ["N", 0.5, 0.5, 0.0671], ["N", 0.6667, 0.8333, 0.0671], ["N", 0.5, 0.0, 0.0671], ["N", 0.6667, 0.3333, 0.0671], ["N", 0.8333, 0.6667, 0.0671], ["N", 0.8333, 0.1667, 0.0671], ["Ga", 0.0, 0.5, 0.1076], ["Ga", 0.1667, 0.8333, 0.1076], ["Ga", 0.0, 0.0, 0.1076], ["Ga", 0.1667, 0.3333, 0.1076], ["Ga", 0.3333, 0.6667, 0.1076], ["Ga", 0.3333, 0.1667, 0.1076], ["Ga", 0.5, 0.5, 0.1076], ["Ga", 0.6667, 0.8333, 0.1076], ["Ga", 0.5, 0.0, 0.1076], ["Ga", 0.6667, 0.3333, 0.1076], ["Ga", 0.8333, 0.6667, 0.1076], ["Ga", 0.8333, 0.1667, 0.1076], ["N", 0.1667, 0.6667, 0.1209], ["N", 0.3333, 1.0, 0.1209], ["N", 0.1667, 0.1667, 0.1209], ["N", 0.3333, 0.5, 0.1209], ["N", 0.5, 0.8333, 0.1209], ["N", 0.5, 0.3333, 0.1209], ["N", 0.6667, 0.6667, 0.1209], ["N", 0.8333, 1.0, 0.1209], ["N", 0.6667, 0.1667, 0.1209], ["N", 0.8333, 0.5, 0.1209], ["N", 0.0, 0.8333, 0.1209], ["N", 1.0, 0.3333, 0.1209], ["Ga", 0.1667, 0.6667, 0.1615], ["Ga", 0.3333, 1.0, 0.1615], ["Ga", 0.1667, 0.1667, 0.1615], ["Ga", 0.3333, 0.5, 0.1615], ["Ga", 0.5, 0.8333, 0.1615], ["Ga", 0.5, 0.3333, 0.1615], ["Ga", 0.6667, 0.6667, 0.1615], ["Ga", 0.8333, 1.0, 0.1615], ["Ga", 0.6667, 0.1667, 0.1615], ["Ga", 0.8333, 0.5, 0.1615], ["Ga", 0.0, 0.8333, 0.1615], ["Ga", 1.0, 0.3333, 0.1615], ["N", 0.0, 0.5, 0.1747], ["N", 0.1667, 0.8333, 0.1747], ["N", 0.0, 0.0, 0.1747], ["N", 0.1667, 0.3333, 0.1747], ["N", 0.3333, 0.6667, 0.1747], ["N", 0.3333, 0.1667, 0.1747], ["N", 0.5, 0.5, 0.1747], ["N", 0.6667, 0.8333, 0.1747], ["N", 0.5, 0.0, 0.1747], ["N", 0.6667, 0.3333, 0.1747], ["N", 0.8333, 0.6667, 0.1747], ["N", 0.8333, 0.1667, 0.1747], ["Ga", 0.0, 0.5, 0.2153], ["Ga", 0.1667, 0.8333, 0.2153], ["Ga", 0.0, 0.0, 0.2153], ["Ga", 0.1667, 0.3333, 0.2153], ["Ga", 0.3333, 0.6667, 0.2153], ["Ga", 0.3333, 0.1667, 0.2153], ["Ga", 0.5, 0.5, 0.2153], ["Ga", 0.6667, 0.8333, 0.2153], ["Ga", 0.5, 0.0, 0.2153], ["Ga", 0.6667, 0.3333, 0.2153], ["Ga", 0.8333, 0.6667, 0.2153], ["Ga", 0.8333, 0.1667, 0.2153], ["N", 0.1667, 0.6667, 0.2285], ["N", 0.3333, 1.0, 0.2285], ["N", 0.1667, 0.1667, 0.2285], ["N", 0.3333, 0.5, 0.2285], ["N", 0.5, 0.8333, 0.2285], ["N", 0.5, 0.3333, 0.2285], ["N", 0.6667, 0.6667, 0.2285], ["N", 0.8333, 1.0, 0.2285], ["N", 0.6667, 0.1667, 0.2285], ["N", 0.8333, 0.5, 0.2285], ["N", 0.0, 0.8333, 0.2285], ["N", 1.0, 0.3333, 0.2285], ["H", 0.3333, 1.0, 0.2497], ["H", 0.1667, 0.1667, 0.2497], ["H", 0.3333, 0.5, 0.2497], ["H", 0.5, 0.8333, 0.2497], ["H", 0.6667, 0.6667, 0.2497], ["H", 0.6667, 0.1667, 0.2497], ["H", 0.8333, 0.5, 0.2497], ["H", 0.0, 0.8333, 0.2497], ["H", 1.0, 0.3333, 0.2497], ["O", 0.808, 0.1789, 0.6197], ["O", 0.2218, 0.6624, 0.8167], ["O", 0.0171, 0.6965, 0.725], ["Si", 0.4417, 0.1003, 0.6488], ["O", 0.5918, 0.9981, 0.869], ["O", 0.0896, 0.1535, 0.9289], ["Si", 0.0185, 0.6824, 0.6299], ["Si", 0.4169, 0.8366, 0.9444], ["O", 0.0051, 0.9345, 0.6847], ["Si", 0.7593, 0.2718, 0.6371], ["Si", 0.49, 0.9977, 0.7346], ["O", 0.1214, 0.8682, 0.9645], ["Nd", 0.625, 0.5359, 0.8736], ["Nd", 0.1611, 0.8455, 0.6955], ["O", 0.4698, 0.7397, 0.8885], ["O", 0.2633, 0.2796, 0.824], ["O", 0.4137, 0.3869, 0.6858], ["Si", 0.6688, 0.6791, 0.9494], ["Si", 0.0171, 0.7606, 0.7545], ["Si", 0.898, 0.5717, 0.8511], ["O", 0.6116, 0.1781, 0.6571], ["O", 0.7497, 0.9293, 0.8963], ["O", 0.3307, 0.8916, 0.7333], ["Nd", 0.4342, 0.4131, 0.7857], ["O", 0.3683, 0.3875, 0.8772], ["Si", 0.6972, 0.0026, 0.783], ["O", 0.2565, 0.5187, 0.9116], ["O", 0.0673, 0.6871, 0.7779], ["O", 0.8754, 0.3443, 0.6621], ["O", 0.5872, 0.3548, 0.9061], ["O", 0.1727, 0.3786, 0.6204], ["Si", 0.591, 0.8992, 0.8944], ["O", 0.0214, 0.0922, 0.7287], ["Nd", 0.8108, 0.3689, 0.7985], ["O", 0.5999, 0.3443, 0.7719], ["O", 0.3601, 0.6857, 0.62], ["O", 0.3267, 0.7117, 0.6896], ["O", 0.4081, 0.458, 0.7368], ["O", 0.1145, 0.9344, 0.752], ["O", 0.0228, 0.5449, 0.617], ["O", 0.952, 0.9752, 0.6203], ["O", 0.5877, 0.6503, 0.7704], ["O", 0.2141, 0.6654, 0.8715], ["O", 0.9331, 0.1156, 0.9725], ["O", 0.8392, 0.0649, 0.8487], ["Si", 0.1608, 0.5694, 0.8442], ["Si", 0.3258, 0.4076, 0.8463], ["Nd", 0.3517, 0.3921, 0.9266], ["O", 0.6375, 0.7987, 0.6149], ["O", 0.7527, 0.4885, 0.8343], ["O", 0.6753, 0.8157, 0.9632], ["Si", 0.5155, 0.4859, 0.7111], ["O", 0.7211, 0.2152, 0.8343], ["Nd", 0.145, 0.4938, 0.6519], ["O", 0.347, 0.1373, 0.6698], ["O", 0.9217, 0.2717, 0.931], ["O", 0.1579, 0.3544, 0.962], ["O", 0.7738, 0.7251, 0.8098], ["O", 0.0037, 0.9693, 0.818], ["O", 0.3857, 0.9424, 0.6633], ["O", 0.8197, 0.1613, 0.783], ["Si", 0.5125, 0.8233, 0.6262], ["Si", 0.3021, 0.6661, 0.8983], ["O", 0.7162, 0.3633, 0.6183], ["O", 0.4712, 0.5201, 0.8315], ["Si", 0.9073, 0.8164, 0.8298], ["O", 0.3576, 0.2183, 0.9611], ["O", 0.5888, 0.6468, 0.7028], ["O", 0.0462, 0.6705, 0.6622], ["O", 0.1483, 0.8236, 0.6175], ["Nd", 0.0407, 0.1813, 0.8061], ["O", 0.4256, 0.9577, 0.9648], ["Si", 0.1527, 0.6021, 0.7859], ["O", 0.617, 0.4211, 0.7182], ["Si", 0.6895, 0.0634, 0.8413], ["O", 0.0424, 0.4368, 0.7902], ["O", 0.5563, 0.9413, 0.9246], ["O", 0.9866, 0.6227, 0.9389], ["Si", 0.7471, 0.7534, 0.7784], ["O", 0.6263, 0.9606, 0.8138], ["O", 0.2751, 0.6229, 0.7654], ["Nd", 0.8272, 0.4144, 0.9207], ["O", 0.5176, 0.9636, 0.616], ["O", 0.2745, 0.1476, 0.7194], ["O", 0.5552, 0.9583, 0.7058], ["O", 0.1477, 0.2111, 0.6816], ["O", 0.5486, 0.1625, 0.7297], ["Si", 0.1549, 0.0942, 0.7445], ["O", 0.8312, 0.7055, 0.9612], ["Si", 0.0066, 0.0742, 0.6949], ["Si", 0.0173, 0.226, 0.9467], ["O", 0.6431, 0.6453, 0.9174], ["O", 0.7973, 0.3497, 0.7384], ["O", 0.0212, 0.0451, 0.8809], ["O", 0.7717, 0.9121, 0.7746], ["O", 0.2595, 0.0905, 0.9063], ["O", 0.5446, 0.5335, 0.9637], ["O", 0.999, 0.8739, 0.9204], ["Si", 0.9942, 0.7675, 0.9443], ["O", 0.3872, 0.7011, 0.9621], ["O", 0.5741, 0.9673, 0.7593], ["O", 0.8604, 0.7335, 0.7608], ["O", 0.8705, 0.6769, 0.6212], ["O", 0.1979, 0.4453, 0.8464], ["O", 0.2015, 0.1974, 0.7703], ["Si", 0.4521, 0.8592, 0.6799], ["O", 0.5592, 0.8448, 0.659], ["O", 0.8668, 0.0709, 0.6849], ["O", 0.8211, 0.8157, 0.8582], ["O", 0.4098, 0.1379, 0.6186], ["O", 0.2982, 0.7799, 0.9201], ["O", 0.9898, 0.4958, 0.8443], ["Nd", 0.7744, 0.2063, 0.7], ["Si", 0.6434, 0.3294, 0.7409], ["Si", 0.0978, 0.0356, 0.9092], ["O", 0.6762, 0.3079, 0.9595], ["Nd", 0.8151, 0.8445, 0.651], ["O", 0.8579, 0.5657, 0.8831], ["Si", 0.2988, 0.225, 0.689], ["Nd", 0.4654, 0.1488, 0.929], ["O", 0.9856, 0.7315, 0.8387], ["Si", 0.861, 0.966, 0.8715], ["Nd", 0.4477, 0.6916, 0.7362]]}, "structure_after_r2scan": {"lattice_angstrom": [[9.567, 5.524, 0.0], [-9.567, 5.524, 0.0], [0.0, 0.0, 48.257]], "sites_fractional": [["Ga", 0.0015, 0.4985, 0.5798], ["Ga", 0.1668, 0.8319, 0.5803], ["Ga", 0.999, 0.9984, 0.5839], ["Ga", 0.1645, 0.3316, 0.5858], ["Ga", 0.332, 0.6634, 0.5808], ["Ga", 0.3401, 0.1564, 0.5855], ["Ga", 0.4998, 0.4977, 0.5752], ["Ga", 0.6692, 0.8326, 0.5777], ["Ga", 0.5005, 0.9954, 0.5805], ["Ga", 0.6734, 0.3338, 0.5823], ["Ga", 0.8399, 0.6674, 0.5822], ["Ga", 0.8288, 0.1641, 0.5829], ["N", 0.1692, 0.6652, 0.5672], ["N", 0.3342, 0.9958, 0.5678], ["N", 0.1738, 0.1665, 0.572], ["N", 0.3322, 0.4963, 0.5683], ["N", 0.4992, 0.8277, 0.5663], ["N", 0.5013, 0.3295, 0.5702], ["N", 0.6712, 0.6629, 0.568], ["N", 0.8347, 0.0023, 0.568], ["N", 0.6639, 0.165, 0.5678], ["N", 0.835, 0.5012, 0.5676], ["N", 0.9998, 0.8345, 0.5677], ["N", 0.9984, 0.3291, 0.5689], ["Ga", 0.1671, 0.6669, 0.5273], ["Ga", 0.3333, 0.9995, 0.5278], ["Ga", 0.168, 0.1668, 0.5299], ["Ga", 0.3308, 0.4993, 0.5274], ["Ga", 0.4991, 0.8329, 0.5269], ["Ga", 0.4999, 0.33, 0.528], ["Ga", 0.6692, 0.6673, 0.5268], ["Ga", 0.835, 0.0021, 0.5278], ["Ga", 0.6668, 0.1663, 0.5279], ["Ga", 0.8336, 0.5005, 0.5277], ["Ga", 0.9999, 0.8341, 0.5279], ["Ga", 0.9996, 0.3322, 0.5284], ["N", 0.0, 0.5, 0.5143], ["N", 0.1667, 0.8333, 0.5143], ["N", 0.0, 0.0, 0.5143], ["N", 0.1667, 0.3333, 0.5143], ["N", 0.3333, 0.6667, 0.5143], ["N", 0.3333, 0.1667, 0.5143], ["N", 0.5, 0.5, 0.5143], ["N", 0.6667, 0.8333, 0.5143], ["N", 0.5, 0.0, 0.5143], ["N", 0.6667, 0.3333, 0.5143], ["N", 0.8333, 0.6667, 0.5143], ["N", 0.8333, 0.1667, 0.5143], ["Ga", 0.0, 0.5, 0.4738], ["Ga", 0.1667, 0.8333, 0.4738], ["Ga", 0.0, 0.0, 0.4738], ["Ga", 0.1667, 0.3333, 0.4738], ["Ga", 0.3333, 0.6667, 0.4738], ["Ga", 0.3333, 0.1667, 0.4738], ["Ga", 0.5, 0.5, 0.4738], ["Ga", 0.6667, 0.8333, 0.4738], ["Ga", 0.5, 0.0, 0.4738], ["Ga", 0.6667, 0.3333, 0.4738], ["Ga", 0.8333, 0.6667, 0.4738], ["Ga", 0.8333, 0.1667, 0.4738], ["N", 0.1667, 0.6667, 0.4605], ["N", 0.3333, 1.0, 0.4605], ["N", 0.1667, 0.1667, 0.4605], ["N", 0.3333, 0.5, 0.4605], ["N", 0.5, 0.8333, 0.4605], ["N", 0.5, 0.3333, 0.4605], ["N", 0.6667, 0.6667, 0.4605], ["N", 0.8333, 1.0, 0.4605], ["N", 0.6667, 0.1667, 0.4605], ["N", 0.8333, 0.5, 0.4605], ["N", 0.0, 0.8333, 0.4605], ["N", 1.0, 0.3333, 0.4605], ["Ga", 0.1667, 0.6667, 0.42], ["Ga", 0.3333, 1.0, 0.42], ["Ga", 0.1667, 0.1667, 0.42], ["Ga", 0.3333, 0.5, 0.42], ["Ga", 0.5, 0.8333, 0.42], ["Ga", 0.5, 0.3333, 0.42], ["Ga", 0.6667, 0.6667, 0.42], ["Ga", 0.8333, 1.0, 0.42], ["Ga", 0.6667, 0.1667, 0.42], ["Ga", 0.8333, 0.5, 0.42], ["Ga", 0.0, 0.8333, 0.42], ["Ga", 1.0, 0.3333, 0.42], ["N", 0.0, 0.5, 0.4067], ["N", 0.1667, 0.8333, 0.4067], ["N", 0.0, 0.0, 0.4067], ["N", 0.1667, 0.3333, 0.4067], ["N", 0.3333, 0.6667, 0.4067], ["N", 0.3333, 0.1667, 0.4067], ["N", 0.5, 0.5, 0.4067], ["N", 0.6667, 0.8333, 0.4067], ["N", 0.5, 0.0, 0.4067], ["N", 0.6667, 0.3333, 0.4067], ["N", 0.8333, 0.6667, 0.4067], ["N", 0.8333, 0.1667, 0.4067], ["Ga", 0.0, 0.5, 0.3661], ["Ga", 0.1667, 0.8333, 0.3661], ["Ga", 0.0, 0.0, 0.3661], ["Ga", 0.1667, 0.3333, 0.3661], ["Ga", 0.3333, 0.6667, 0.3661], ["Ga", 0.3333, 0.1667, 0.3661], ["Ga", 0.5, 0.5, 0.3661], ["Ga", 0.6667, 0.8333, 0.3661], ["Ga", 0.5, 0.0, 0.3661], ["Ga", 0.6667, 0.3333, 0.3661], ["Ga", 0.8333, 0.6667, 0.3661], ["Ga", 0.8333, 0.1667, 0.3661], ["N", 0.1667, 0.6667, 0.3529], ["N", 0.3333, 1.0, 0.3529], ["N", 0.1667, 0.1667, 0.3529], ["N", 0.3333, 0.5, 0.3529], ["N", 0.5, 0.8333, 0.3529], ["N", 0.5, 0.3333, 0.3529], ["N", 0.6667, 0.6667, 0.3529], ["N", 0.8333, 1.0, 0.3529], ["N", 0.6667, 0.1667, 0.3529], ["N", 0.8333, 0.5, 0.3529], ["N", 0.0, 0.8333, 0.3529], ["N", 1.0, 0.3333, 0.3529], ["H", 0.3333, 1.0, 0.3317], ["H", 0.1667, 0.1667, 0.3317], ["H", 0.3333, 0.5, 0.3317], ["H", 0.5, 0.8333, 0.3317], ["H", 0.6667, 0.6667, 0.3317], ["H", 0.6667, 0.1667, 0.3317], ["H", 0.8333, 0.5, 0.3317], ["H", 0.0, 0.8333, 0.3317], ["H", 1.0, 0.3333, 0.3317], ["Ga", 0.0007, 0.5047, 0.0044], ["Ga", 0.1641, 0.8444, 0.9998], ["Ga", 0.9928, 0.0115, 0.0012], ["Ga", 0.1685, 0.3388, 0.9996], ["Ga", 0.3401, 0.6717, 0.9984], ["Ga", 0.336, 0.1761, 0.9968], ["Ga", 0.5042, 0.5004, 0.0008], ["Ga", 0.6635, 0.83, 0.9997], ["Ga", 0.4927, 0.9981, 0.0006], ["Ga", 0.666, 0.33, 0.9959], ["Ga", 0.8326, 0.674, 0.0011], ["Ga", 0.8368, 0.1588, 0.0005], ["N", 0.1697, 0.6735, 0.0114], ["N", 0.3309, 0.0075, 0.0133], ["N", 0.1669, 0.1714, 0.0125], ["N", 0.3354, 0.5037, 0.0125], ["N", 0.5007, 0.836, 0.0136], ["N", 0.5054, 0.3349, 0.013], ["N", 0.6665, 0.6673, 0.0147], ["N", 0.8229, 0.9919, 0.016], ["N", 0.6685, 0.1638, 0.0114], ["N", 0.8325, 0.5035, 0.0117], ["N", 0.9955, 0.8414, 0.0139], ["N", 0.9984, 0.3361, 0.0131], ["Ga", 0.169, 0.6692, 0.0535], ["Ga", 0.3332, 0.0022, 0.0534], ["Ga", 0.1679, 0.167, 0.0532], ["Ga", 0.3341, 0.5008, 0.0533], ["Ga", 0.5011, 0.8342, 0.0536], ["Ga", 0.5006, 0.3329, 0.053], ["Ga", 0.6665, 0.6672, 0.0542], ["Ga", 0.8315, 0.998, 0.055], ["Ga", 0.6668, 0.1662, 0.0527], ["Ga", 0.8309, 0.4997, 0.0535], ["Ga", 0.9991, 0.8347, 0.054], ["Ga", 0.9998, 0.3325, 0.0542], ["N", 0.0, 0.5, 0.0671], ["N", 0.1667, 0.8333, 0.0671], ["N", 0.0, 0.0, 0.0671], ["N", 0.1667, 0.3333, 0.0671], ["N", 0.3333, 0.6667, 0.0671], ["N", 0.3333, 0.1667, 0.0671], ["N", 0.5, 0.5, 0.0671], ["N", 0.6667, 0.8333, 0.0671], ["N", 0.5, 0.0, 0.0671], ["N", 0.6667, 0.3333, 0.0671], ["N", 0.8333, 0.6667, 0.0671], ["N", 0.8333, 0.1667, 0.0671], ["Ga", 0.0, 0.5, 0.1076], ["Ga", 0.1667, 0.8333, 0.1076], ["Ga", 0.0, 0.0, 0.1076], ["Ga", 0.1667, 0.3333, 0.1076], ["Ga", 0.3333, 0.6667, 0.1076], ["Ga", 0.3333, 0.1667, 0.1076], ["Ga", 0.5, 0.5, 0.1076], ["Ga", 0.6667, 0.8333, 0.1076], ["Ga", 0.5, 0.0, 0.1076], ["Ga", 0.6667, 0.3333, 0.1076], ["Ga", 0.8333, 0.6667, 0.1076], ["Ga", 0.8333, 0.1667, 0.1076], ["N", 0.1667, 0.6667, 0.1209], ["N", 0.3333, 1.0, 0.1209], ["N", 0.1667, 0.1667, 0.1209], ["N", 0.3333, 0.5, 0.1209], ["N", 0.5, 0.8333, 0.1209], ["N", 0.5, 0.3333, 0.1209], ["N", 0.6667, 0.6667, 0.1209], ["N", 0.8333, 1.0, 0.1209], ["N", 0.6667, 0.1667, 0.1209], ["N", 0.8333, 0.5, 0.1209], ["N", 0.0, 0.8333, 0.1209], ["N", 1.0, 0.3333, 0.1209], ["Ga", 0.1667, 0.6667, 0.1615], ["Ga", 0.3333, 1.0, 0.1615], ["Ga", 0.1667, 0.1667, 0.1615], ["Ga", 0.3333, 0.5, 0.1615], ["Ga", 0.5, 0.8333, 0.1615], ["Ga", 0.5, 0.3333, 0.1615], ["Ga", 0.6667, 0.6667, 0.1615], ["Ga", 0.8333, 1.0, 0.1615], ["Ga", 0.6667, 0.1667, 0.1615], ["Ga", 0.8333, 0.5, 0.1615], ["Ga", 0.0, 0.8333, 0.1615], ["Ga", 1.0, 0.3333, 0.1615], ["N", 0.0, 0.5, 0.1747], ["N", 0.1667, 0.8333, 0.1747], ["N", 0.0, 0.0, 0.1747], ["N", 0.1667, 0.3333, 0.1747], ["N", 0.3333, 0.6667, 0.1747], ["N", 0.3333, 0.1667, 0.1747], ["N", 0.5, 0.5, 0.1747], ["N", 0.6667, 0.8333, 0.1747], ["N", 0.5, 0.0, 0.1747], ["N", 0.6667, 0.3333, 0.1747], ["N", 0.8333, 0.6667, 0.1747], ["N", 0.8333, 0.1667, 0.1747], ["Ga", 0.0, 0.5, 0.2153], ["Ga", 0.1667, 0.8333, 0.2153], ["Ga", 0.0, 0.0, 0.2153], ["Ga", 0.1667, 0.3333, 0.2153], ["Ga", 0.3333, 0.6667, 0.2153], ["Ga", 0.3333, 0.1667, 0.2153], ["Ga", 0.5, 0.5, 0.2153], ["Ga", 0.6667, 0.8333, 0.2153], ["Ga", 0.5, 0.0, 0.2153], ["Ga", 0.6667, 0.3333, 0.2153], ["Ga", 0.8333, 0.6667, 0.2153], ["Ga", 0.8333, 0.1667, 0.2153], ["N", 0.1667, 0.6667, 0.2285], ["N", 0.3333, 1.0, 0.2285], ["N", 0.1667, 0.1667, 0.2285], ["N", 0.3333, 0.5, 0.2285], ["N", 0.5, 0.8333, 0.2285], ["N", 0.5, 0.3333, 0.2285], ["N", 0.6667, 0.6667, 0.2285], ["N", 0.8333, 1.0, 0.2285], ["N", 0.6667, 0.1667, 0.2285], ["N", 0.8333, 0.5, 0.2285], ["N", 0.0, 0.8333, 0.2285], ["N", 1.0, 0.3333, 0.2285], ["H", 0.3333, 1.0, 0.2497], ["H", 0.1667, 0.1667, 0.2497], ["H", 0.3333, 0.5, 0.2497], ["H", 0.5, 0.8333, 0.2497], ["H", 0.6667, 0.6667, 0.2497], ["H", 0.6667, 0.1667, 0.2497], ["H", 0.8333, 0.5, 0.2497], ["H", 0.0, 0.8333, 0.2497], ["H", 1.0, 0.3333, 0.2497], ["O", 0.797, 0.166, 0.6201], ["O", 0.2238, 0.6416, 0.813], ["O", 0.992, 0.6579, 0.7255], ["Si", 0.4284, 0.079, 0.6501], ["O", 0.5873, 0.9788, 0.8684], ["O", 0.0984, 0.1559, 0.9289], ["Si", 0.0121, 0.679, 0.6302], ["Si", 0.4156, 0.8387, 0.9436], ["O", 0.9844, 0.899, 0.6859], ["Si", 0.7487, 0.2577, 0.6382], ["Si", 0.4739, 0.965, 0.7347], ["O", 0.1186, 0.8647, 0.9648], ["Nd", 0.6323, 0.5085, 0.8735], ["Nd", 0.1452, 0.8169, 0.6981], ["O", 0.4695, 0.7298, 0.8914], ["O", 0.249, 0.2618, 0.8274], ["O", 0.3954, 0.3456, 0.6922], ["Si", 0.6673, 0.6729, 0.9485], ["Si", 0.9887, 0.709, 0.756], ["Si", 0.907, 0.5544, 0.8497], ["O", 0.6009, 0.1619, 0.6581], ["O", 0.7497, 0.9197, 0.8972], ["O", 0.3135, 0.8668, 0.733], ["Nd", 0.4224, 0.3504, 0.7895], ["O", 0.3731, 0.3773, 0.8807], ["Si", 0.6799, 0.964, 0.7832], ["O", 0.2402, 0.518, 0.9112], ["O", 0.027, 0.6186, 0.7782], ["O", 0.8647, 0.3263, 0.6633], ["O", 0.606, 0.334, 0.9037], ["O", 0.1654, 0.376, 0.6214], ["Si", 0.5916, 0.8909, 0.895], ["O", 0.9984, 0.0399, 0.7327], ["Nd", 0.8107, 0.3391, 0.7978], ["O", 0.5919, 0.2923, 0.7745], ["O", 0.356, 0.6779, 0.6196], ["O", 0.2964, 0.6813, 0.6865], ["O", 0.3886, 0.412, 0.7442], ["O", 0.0906, 0.883, 0.7562], ["O", 0.0134, 0.5402, 0.6171], ["O", 0.9598, 0.9835, 0.6202], ["O", 0.5664, 0.585, 0.7781], ["O", 0.2305, 0.6798, 0.8689], ["O", 0.9359, 0.1139, 0.9721], ["O", 0.8334, 0.0404, 0.8482], ["Si", 0.1785, 0.5707, 0.8432], ["Si", 0.333, 0.3919, 0.8489], ["Nd", 0.3491, 0.4076, 0.9275], ["O", 0.6376, 0.798, 0.6153], ["O", 0.7648, 0.4666, 0.8322], ["O", 0.6735, 0.8108, 0.962], ["Si", 0.4911, 0.4451, 0.7177], ["O", 0.7162, 0.1878, 0.8324], ["Nd", 0.1291, 0.4937, 0.653], ["O", 0.3274, 0.1083, 0.6709], ["O", 0.9218, 0.266, 0.9308], ["O", 0.1582, 0.3553, 0.9618], ["O", 0.7672, 0.7147, 0.8141], ["O", 0.0009, 0.9529, 0.8186], ["O", 0.377, 0.9227, 0.6648], ["O", 0.8143, 0.1159, 0.7832], ["Si", 0.5069, 0.8137, 0.6269], ["Si", 0.2997, 0.6676, 0.8977], ["O", 0.7101, 0.3532, 0.6194], ["O", 0.4849, 0.4746, 0.8337], ["Si", 0.9102, 0.8032, 0.8318], ["O", 0.3597, 0.224, 0.9605], ["O", 0.5551, 0.6065, 0.7101], ["O", 0.0384, 0.6612, 0.6621], ["O", 0.1441, 0.8182, 0.6177], ["Nd", 0.0352, 0.1615, 0.806], ["O", 0.4277, 0.9619, 0.9641], ["Si", 0.1384, 0.5595, 0.7845], ["O", 0.6057, 0.3943, 0.7233], ["Si", 0.6834, 0.0371, 0.8405], ["O", 0.0424, 0.3935, 0.7922], ["O", 0.5571, 0.942, 0.9244], ["O", 0.9847, 0.6184, 0.9398], ["Si", 0.7246, 0.7052, 0.7825], ["O", 0.6142, 0.926, 0.8145], ["O", 0.2462, 0.5866, 0.7605], ["Nd", 0.832, 0.4089, 0.9212], ["O", 0.5108, 0.9548, 0.6171], ["O", 0.2482, 0.091, 0.7216], ["O", 0.5376, 0.9186, 0.7071], ["O", 0.128, 0.174, 0.6866], ["O", 0.5381, 0.1309, 0.7282], ["Si", 0.1337, 0.0425, 0.7479], ["O", 0.8286, 0.7012, 0.9613], ["Si", 0.9868, 0.0356, 0.6989], ["Si", 0.0201, 0.2235, 0.9463], ["O", 0.6402, 0.6274, 0.9169], ["O", 0.7862, 0.31, 0.7389], ["O", 0.022, 0.0436, 0.8818], ["O", 0.7137, 0.8434, 0.7719], ["O", 0.2587, 0.075, 0.9067], ["O", 0.5386, 0.532, 0.9635], ["O", 0.9954, 0.8715, 0.9211], ["Si", 0.992, 0.7638, 0.9445], ["O", 0.3846, 0.703, 0.9615], ["O", 0.5541, 0.9406, 0.7609], ["O", 0.834, 0.6826, 0.7643], ["O", 0.866, 0.6784, 0.6216], ["O", 0.2361, 0.4652, 0.8486], ["O", 0.1883, 0.151, 0.7731], ["Si", 0.4327, 0.8274, 0.6807], ["O", 0.5461, 0.8214, 0.6598], ["O", 0.8502, 0.0382, 0.6879], ["O", 0.8332, 0.8021, 0.8616], ["O", 0.4015, 0.125, 0.62], ["O", 0.2973, 0.7835, 0.9193], ["O", 0.0068, 0.4861, 0.8443], ["Nd", 0.7549, 0.1757, 0.6994], ["Si", 0.633, 0.2912, 0.7425], ["Si", 0.1004, 0.0326, 0.9096], ["O", 0.6788, 0.3092, 0.9595], ["Nd", 0.8181, 0.8513, 0.65], ["O", 0.8645, 0.5475, 0.8818], ["Si", 0.278, 0.1846, 0.6928], ["Nd", 0.4629, 0.1482, 0.9293], ["O", 0.9886, 0.7155, 0.8379], ["Si", 0.8616, 0.9525, 0.8726], ["Nd", 0.4601, 0.663, 0.7462]]}, "definitions": "The barrier for holes is the channel's valence edge less the insulator's, and that for electrons is the insulator's conduction edge less the channel's. By our own rule, the glass's valence edge passes over one filled level for every 20 anions, which in oxides usually puts it 0.2 to 0.7 eV under the highest, and with nitrogen can put it further. Its conduction edge passes over up to as many empty levels that are spread over fewer than ten atoms.", "run_times": ["r²SCAN and HSE06 on the channel's crystal in our DFT code (4 atoms): 11 s on 16 vCPUs (Intel Xeon).", "melt, quench and vibrations of the glass with PET-MAD, 6 runs (114 atoms): 889 to 2,690 s each on 4 vCPUs (AMD EPYC, Intel Xeon).", "r²SCAN relaxation of the glass in our DFT code, 6 runs (114 atoms): 213 to 522 s each on 16 vCPUs (AMD EPYC, Intel Xeon).", "levels of the glass in our DFT code, once with HSE06 and twice with dielectric-dependent PBE0, 6 runs (114 atoms): 243 to 444 s each on 16 vCPUs (AMD EPYC, Intel Xeon).", "melt and quench of the insulator on the channel with PET-MAD, 10 runs (291 atoms): 892 to 2,633 s each on 16 vCPUs (AMD EPYC, Intel Xeon).", "r²SCAN relaxation of the stack in our DFT code, 10 runs (381 atoms): 456 to 817 s each on 16 vCPUs (AMD EPYC)."]}